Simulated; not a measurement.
{"formula": "ZnInGaSe4", "space_group": "I-4", "property": "relaxed structure and formation energy", "method": {"name": "r²SCAN+rVV10", "program": "dft", "known_error": "On compounds with a large volume per atom in our tests, it missed measured formation enthalpies by 0.06 eV per atom and volumes by 1.7% on average. Its competing phases and elements may have used any of our builds. Put on one zero, their energies agreed within 0.13 meV per atom in nine of ten, but about one magnetic run in fifty ended in another state."}, "notes": ["A learned potential took the relaxation's first steps, and DFT finished it. No distortion of lower symmetry was looked for, except any that an order of spins or orbitals brings, so the crystal may be unstable against one.", "The hull is built from a list of measured and predicted phases of these elements, in the same method. Most of those were relaxed by a learned potential and then loosely by DFT, which in a few left the potential's cell as it was.", "The formation energy is relative to hcp Zn, fcc In, α-Ga and trigonal Se.", "Our list of phases has no other structure of this formula, so none was compared.", "The gap in r²SCAN+rVV10 is typically 20 to 30% too narrow, by our tests."], "structure": {"cell": {"a": 5.556, "c": 11.401}, "sites": [["Zn", "2a", 0, 0, 0], ["In", "2c", 0, 0.5, 0.25], ["Ga", "2b", 0, 0, 0.5], ["Se", "8g", 0.2193, 0.2733, 0.6261]], "relaxed_in": "r²SCAN+rVV10", "before_relaxation": {"source": "a calculated one, made by putting other elements into a structure from the Materials Project or the Crystallography Open Database and relaxing it with the learned potential PET-OMat", "space_group": "I-4", "cell": {"a": 5.664, "c": 11.619}, "sites": [["Zn", "2a", 0, 0, 0], ["In", "2c", 0, 0.5, 0.25], ["Ga", "2b", 0, 0, 0.5], ["Se", "8g", 0.2212, 0.2715, 0.6256]]}}, "values": {"formation_energy_eV_per_atom": -0.746, "energy_above_hull_meV_per_atom": 3, "cohesive_energy_eV_per_atom": 3.34, "band_gap_eV": 1.7, "gap_is_direct": true, "least_direct_gap_eV": 1.7, "density_g_per_cm3": 5.34, "volume_Å3_per_atom": 25.14, "magnetic_order": "none", "dimensions_of_bonding": 3, "is_polar": false, "nearest_neighbours_Å": {"Ga–Se": 2.42, "Zn–Se": 2.47, "In–Se": 2.59}, "neighbours": {"Zn": "4 Se at 2.47 Å [ZnSe₄ tetrahedron]", "In": "4 Se at 2.59 Å [InSe₄ tetrahedron, angles 107 to 114°]", "Ga": "4 Se at 2.42 Å [GaSe₄ tetrahedron]", "Se": "1 Ga at 2.42 Å, 1 Zn at 2.47 Å and 1 In at 2.59 Å"}, "shortest_distances_of_other_pairs_Å": {"Zn–Ga": 3.93, "Zn–In": 3.98, "In–Ga": 3.98}, "lowest_mixture_of_other_formulas": [{"formula": "ZnGa2Se4", "space_group": "I-4", "share_of_atoms": 0.5, "formation_energy_eV_per_atom": -0.76, "structure_is_from": "the Materials Project"}, {"formula": "ZnIn2Se4", "space_group": "I-4", "share_of_atoms": 0.5, "formation_energy_eV_per_atom": -0.737, "structure_is_from": "the Materials Project"}], "energy_above_that_mixture_meV_per_atom": 3}, "notes_on_the_results": {"notes": ["Through its 4 Se, Zn shares corners with 4 In and 4 Ga. Through its 4 Se, In shares corners with 4 Zn and 4 Ga. Through its 4 Se, Ga shares corners with 4 Zn and 4 In.", "No moments survive from a start with parallel spins.", "The band gap is direct, at Γ."]}, "run_times": {"relaxation_and_ground_state": ["The learned potential PET-MAD, first guess at the structure, which DFT may not use (7 atoms): 15 s on 4 vCPUs (AMD EPYC).", "r²SCAN+rVV10 single point, 2 runs (7 atoms): 11 s (4×4×4 k-mesh, spin-polarised) and 14 s (245 k-points) on 4 vCPUs (AMD EPYC).", "r²SCAN+rVV10 relaxation (7 atoms, 4×4×4 k-mesh, 5 steps): 15 s on 4 vCPUs (AMD EPYC).", "r²SCAN+rVV10 single point with band energies, 2 runs (7 atoms, 4×4×4 k-mesh): 9 s (bands at 3 k-points) and 14 s (bands at 49 k-points) on 4 vCPUs (AMD EPYC).", "Together these used 5.2 vCPU-minutes."]}}